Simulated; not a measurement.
{"formula": "BaCaCrF7", "space_group": "P2/c", "property": "band gap and magnetic moments under pressure", "method": {"name": "r²SCAN+U (U = 1 eV on Cr), from cells of slightly less and more volume with the shape and atoms relaxed, at 0 K", "program": "dft", "known_error": "In our tests of r²SCAN on nine mostly stiff crystals without moments, the gap's dE/d ln V was on average 1.0 eV from the measured one and its dE/dP 7 meV per GPa, though a soft crystal's error per GPa can be many times that, and those tests say nothing of a magnet's slopes."}, "notes": ["The remaining notes are on the crystal's structure and ground state.", "In our tests on five chlorides and bromides, the gap in r²SCAN with a U was up to 1.5 eV too narrow. We have tested no fluoride, whose gap may be several eV too narrow.", "r²SCAN+U can choose the wrong magnetic order, or give one to a crystal that really has none."], "caution": "Some of these results are doubtful; see the notes after them.", "structure": {"cell": {"a": 5.409, "b": 5.429, "c": 19.609, "beta": 103.84}, "sites": [["Ba", "4g", 0.1825, 0.2413, 0.4316], ["Ca", "2e", 0, 0.6746, 0.25], ["Ca", "2f", 0.5, 0.2062, 0.25], ["Cr", "4g", 0.3159, 0.2238, 0.6195], ["F", "4g", 0.0055, 0.2845, 0.9436], ["F", "4g", 0.1487, 0.0235, 0.6774], ["F", "4g", 0.2352, 0.3699, 0.3093], ["F", "4g", 0.2502, 0.4973, 0.675], ["F", "4g", 0.3417, 0.0563, 0.0632], ["F", "4g", 0.3733, 0.1307, 0.8155], ["F", "4g", 0.4683, 0.4091, 0.5605]], "relaxed_in": "r²SCAN+U (U = 1 eV on Cr)", "starting_structure": "a calculated one from the Materials Project"}, "values": {"gap_slope_with_pressure_meV_per_GPa": 9.8, "gap_slope_with_log_volume_eV": -0.63, "least_direct_gap_slope_with_log_volume_eV": -0.62, "log_moment_slope_with_log_volume": 0.02, "hydrostatic_bulk_modulus_GPa": 64.7}, "ground_state": {"method": "r²SCAN+U", "program": "dft", "energy_above_hull_meV_per_atom": 2, "band_gap_eV": 4.18, "magnetic_order": "ferromagnetic", "kind_of_order_is_decided_in_this_method": false}, "notes_on_the_results": {"notes": ["With 2% less and more volume (steps of 0.02 in ln V), and the shape and atoms relaxed, in the same magnetic order, the pressure changes by +1.37 and −1.22 GPa, which is a bulk modulus of 64.7 GPa. Each 1% of volume changes a by 0.34%, b by 0.40% and c by 0.26%, and the angles too.", "The r²SCAN+U gap changes by +13 meV when squeezed and by −12 meV when stretched, so dE/d ln V is −0.63 eV and dE/dP is 9.8 meV per GPa.", "The gap stays direct, so the least direct gap has nearly the same slope.", "The integral of the spin density's size, which is 0.31 μB per atom, changes by −0.05% when squeezed and by +0.05% when stretched, so d ln m/d ln V is 0.02. The net moment doesn't change.", "A slope of under 1 eV in the volume is within the method's error, so even its sign is unsure.", "The remaining notes are on the crystal's structure and ground state.", "The magnetic order is undecided, since the lowest states are too close to rank with confidence.", "The gap depends on the order: in r²SCAN+U and on the same k-points, another state, with opposed spins and no net moment, has a gap that is 0.07 eV wider."]}, "run_times": {"this_property": ["r²SCAN+U relaxation in a fixed cell, 7 runs (40 atoms, 72 k-points, spin-polarised): from 71 s (3 steps) to 1.8 min (5 steps) on 16 vCPUs (AMD EPYC), summing to 11 min.", "r²SCAN+U single point with band energies, 3 runs (40 atoms, 72 k-points, spin-polarised): from 54 s (bands at 26 k-points) to 56 s (bands at 27 k-points) on 16 vCPUs (AMD EPYC), summing to 2.8 min.", "Together these used 3.6 vCPU-hours."]}}